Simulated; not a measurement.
{"formula": "ZrSb", "space_group": "P6_3/mmc", "property": "relaxed structure and formation energy", "method": {"name": "r²SCAN+rVV10", "program": "dft"}, "notes": ["A learned potential took the relaxation's first steps, and DFT finished it. No distortion of lower symmetry was looked for, except any that an order of spins or orbitals brings, so the crystal may be unstable against one.", "The values with spin–orbit coupling rest on a further run, with no atom moved. All the others leave it out.", "The hull is built from a list of measured and predicted phases of these elements, in the same method. Most of those were relaxed by a learned potential and then loosely by DFT, which in a few left the potential's cell as it was.", "In our tests the cohesive energies of 22 transition metals missed by 0.4 eV per atom on average, and a compound carries its elements' errors in proportion.", "The states at the Fermi level are averaged over about 0.1 eV.", "A label such as Sb1 counts that element's sites, in the structure's order."], "structure": {"cell": {"a": 4.106, "c": 13.561}, "sites": [["Zr", "4f", "1/3", "2/3", 0.6179], ["Sb", "2a", 0, 0, 0], ["Sb", "2c", "1/3", "2/3", 0.25]], "relaxed_in": "r²SCAN+rVV10", "before_relaxation": {"source": "a calculated one from the Open Quantum Materials Database", "space_group": "P6_3/mmc", "cell": {"a": 4.107, "c": 13.725}, "sites": [["Zr", "4f", "1/3", "2/3", 0.6182], ["Sb", "2a", 0, 0, 0], ["Sb", "2c", "1/3", "2/3", 0.25]]}}, "values": {"formation_energy_eV_per_atom": -0.805, "energy_above_hull_meV_per_atom": 32, "cohesive_energy_eV_per_atom": 5.19, "band_gap_eV": 0.0, "states_at_fermi_level_per_eV_per_atom": 0.39, "unenhanced_sommerfeld_coefficient_mJ_per_K2_per_mol_of_atoms": 0.93, "density_g_per_cm3": 7.15, "volume_Å3_per_atom": 24.75, "magnetic_order": "none", "formation_energy_with_spin_orbit_eV_per_atom": -0.807, "band_gap_with_spin_orbit_eV": 0.0, "states_at_fermi_level_with_spin_orbit_per_eV_per_atom": 0.4, "dimensions_of_bonding": 3, "is_polar": false, "nearest_neighbours_Å": {"Zr–Sb": 2.86}, "neighbours": {"Zr": "6 Sb (3 at 2.86 and 3 at 2.97 Å) and 1 Zr at 3.58 Å", "Sb1": "6 Zr at 2.86 Å [octahedron]", "Sb2": "6 Zr at 2.97 Å [trigonal prism]"}, "lowest_mixture_of_other_formulas": [{"formula": "Zr10Sb7", "space_group": "P-31m", "share_of_atoms": 0.618, "formation_energy_eV_per_atom": -0.86, "structure_is_from": "our own calculations"}, {"formula": "Zr5Sb9", "space_group": "P4/n", "share_of_atoms": 0.382, "formation_energy_eV_per_atom": -0.688, "structure_is_by_analogy": true}], "energy_above_that_mixture_meV_per_atom": -12}, "notes_on_the_results": {"notes": ["The formation energy is relative to ω-Zr (lower in r²SCAN+rVV10 than its usual form) and rhombohedral Sb.", "The crystal lies 32 meV per atom above another structure of this formula, one from the Materials Project in space group Cmcm. That structure has a formation energy of −0.837 eV per atom and 23.5 Å³ per atom, and is listed with 12 atoms in its primitive cell. On its own mesh of k-points, that structure's gap is zero in r²SCAN+rVV10 (a full calculation may find another magnetic order, and a gap that differs by about 1 eV). The Materials Project or the COD lists a sample in that space group.", "No lower state came from starting with parallel spins."], "on_the_method": {"known_error": "On compounds with a large volume per atom in our tests, it missed measured formation enthalpies by 0.06 eV per atom and volumes by 1.7% on average. Its competing phases and elements may have used any of our builds. Put on one zero, their energies agreed within 0.13 meV per atom in nine of ten, but about one magnetic run in fifty ended in another state."}}, "run_times": {"relaxation_and_ground_state": ["The learned potential PET-MAD, first guess at the structure, which DFT may not use (8 atoms): 17 s on 4 vCPUs (AMD EPYC).", "r²SCAN+rVV10 single point, 5 runs (8 atoms): from 9 s (243 k-points, light settings) to 21 s (576 k-points) on 4 vCPUs (Intel Xeon), summing to 74 s.", "r²SCAN+rVV10 relaxation (8 atoms, 243 k-points, 5 steps): 4 s on 16 vCPUs (Intel Xeon).", "r²SCAN+rVV10 single point with band energies (8 atoms, 300 k-points, bands at 108 k-points): 8 s on 16 vCPUs (Intel Xeon).", "r²SCAN+rVV10 single point with density of states (8 atoms, 147 k-points, 1,176-point k-mesh for the density of states): 19 s on 4 vCPUs (Intel Xeon).", "r²SCAN+rVV10+SOC single point with density of states (8 atoms, 147 k-points, 1,176-point k-mesh for the density of states): 19 s on 16 vCPUs (Intel Xeon).", "Together these used 16 vCPU-minutes."]}}